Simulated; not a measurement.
{"formula": "Mo3NiRh4", "space_group": "I4/mmm", "property": "optical response and colour of a metal", "method": {"name": "r²SCAN", "program": "dft", "known_error": "In our tests on 21 metals, its reflectance near 633 nm missed the measured one by 4 percentage points in the median, but by 19 to 28 in copper, TiN and AuAl₂, and in an earlier test by 38 in VN."}, "notes": ["The spectrum is that of independent particles, without local fields or spin–orbit coupling. The free electrons' damping isn't calculated, but taken as 0.1 eV. The transitions between bands are smeared by 0.1 eV, and their lifetimes, which would smooth peaks and dips, are left out.", "A reflectance is a flat surface's at normal incidence, and the colour is that of its mirror reflection in daylight. They and ε are means over polarisations. The film is free-standing and has that mean ε, and the sunlight is AM1.5G. The sphere is far smaller than the wavelength, and a value for a range is a mean over photon energy.", "The lowest plasmon is taken as the first energy at which ε₁ rises through zero with an ε₂ under 2, or under 5 if that zero is sharp. The strongest peak of energy loss can lie far higher. Over 8 eV ε₁ often grazes zero, so the plasmon can be many eV wide, and another zero could have counted. Its energy hasn't been tested against measurement."], "values": {"unscreened_plasma_energy_of_free_electrons_eV": 4.56, "least_unscreened_plasma_energy_over_polarisations_eV": 3.09, "polarisation_of_plasmon_and_onset": "across c", "lowest_plasmon_eV": 9.93, "interband_onset_eV": null, "reflectance_percent": {"450 nm": 69, "550 nm": 68, "633 nm": 67, "650 nm": 67}, "permittivity_at_633_nm": {"ε1": -3.8, "ε2": 44}, "interband_ε2": {"0.5 eV": 110, "0.75 eV": 81, "1 eV": 74, "1.25 eV": 59, "1.5 eV": 56, "2 eV": 43, "3 eV": 28, "5 eV": 9.1}, "plasmonic_quality_−ε1/ε2_at_633_nm": 0.09, "colour_CIELAB": {"L*": 86, "a*": 0, "b*": -1, "C*": 1}, "sunlight_absorbed_by_an_opaque_piece_percent": 30, "daylight_through_a_10_nm_film_percent": 8, "width_of_hyperbolic_range_eV": 0.0, "absorption_of_a_small_sphere_in_water_um2_per_um3": {"400 to 700 nm": 6.8, "700 to 1350 nm": 2.4}, "mean_interband_ε2_from_800_to_2500_nm": 72}, "structure": {"cell": {"a": 3.832, "c": 15.154}, "sites": [["Mo", "2a", 0, 0, 0], ["Mo", "4e", 0, 0, 0.2538], ["Ni", "2b", 0, 0, 0.5], ["Rh", "8g", 0, 0.5, 0.1206]], "relaxed_in": "r²SCAN", "starting_structure": "a calculated one from the Alexandria database"}, "ground_state": {"method": "r²SCAN", "program": "dft", "energy_above_hull_meV_per_atom": 45, "magnetic_order": "none"}, "notes_on_the_results": {"notes": ["The free electrons' plasma energy is 4.56 eV (5.1 across c and 3.1 along c). The plasmon is given for light polarised across c, where the crystal conducts best. With the transitions between bands, the lowest plasmon lies at 9.93 eV, where that polarisation's ε₁ rises through zero and ε₂, with the free electrons' part, is 1.5.", "For light polarised across c, the ε₂ of the transitions between bands is already over 1 at 0.3 eV, the lowest energy that is looked at, so no onset is given. A clear window, in which it stays under 1 just above the plasmon, is looked for only where the plasmon lies under 5 eV.", "The absorption of a small sphere of it in water has no strong, clear peak between 0.5 and 5 eV, but rises to 44 μm² per μm³ by 5 eV. The sphere's plasmon needs ε₁ near −3.5 and a small ε₂.", "From 0.32 eV to 1.65 eV, ε₁ is negative for one polarisation and positive for another. But to count as hyperbolic it has to be larger in size than ε₂ in both, and no such range is 0.05 eV wide. Within that stretch it comes nearest at 1.18 eV, where ε is −13 + 65i across c and 12 + 61i along c."]}, "run_times": {"this_property": ["r²SCAN single point with independent-particle optics (8 atoms, 512 k-points, 140 bands, k·p interpolation between the k-points): 2.2 min on 4 vCPUs (Intel Xeon)."]}}